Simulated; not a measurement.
{"formula": "YNiPdGe2", "space_group": "I-4m2", "property": "electric field gradients and quadrupole couplings", "method": {"name": "r²SCAN", "program": "our DFT code", "known_error": "In our tests on 74 crystals, 83 quadrupole couplings of various elements lay typically 10% from the measured ones, and within 25% four times in five, though small ones can be far off."}, "notes": ["The gradients are for atoms at rest. Vzz is the tensor's principal value of largest size. A coupling is the size of eQVzz/h, for the isotope's tabulated quadrupole moment Q (Stone, IAEA, INDC(NDS)-0833, 2021).", "The gradient at Pd is what is left of large parts that cancel. In our repeats of gradients over 0.3 × 10²¹ V/m² that passed our other checks, our DFT code's and VASP's sizes differed by over a quarter at 3 of 36 sites of Pd and 12 of 55 of Pt.", "The gradient at Ni is less sure than the known error says. In our repeats of gradients over 0.3 × 10²¹ V/m² that passed our other checks, our DFT code's and VASP's sizes differed by over a quarter at 17 of 48 sites of Ni and 12 of 44 of Ir, against 4% of all others."], "caution": "Some of these results are doubtful; see the notes after them.", "values": {"sites": {"Y": {"Vzz_1e21_V_per_m2": -0.79, "asymmetry": 0.0}, "Ni": {"Vzz_1e21_V_per_m2": 0.57, "asymmetry": 0.0, "isotope": "61Ni", "quadrupole_coupling_size_MHz": 2.22, "highest_NQR_line_MHz": 1.11}, "Pd": {"Vzz_1e21_V_per_m2": 1.76, "asymmetry": 0.0, "isotope": "105Pd", "quadrupole_coupling_size_MHz": 28.0, "highest_NQR_line_MHz": 8.41}, "Ge": {"Vzz_1e21_V_per_m2": 5.84, "asymmetry": 0.11, "Vzz_axis": "along c (towards a neighbouring Ge)", "isotope": "73Ge", "quadrupole_coupling_size_MHz": 27.7, "highest_NQR_line_MHz": 4.61}}}, "structure": {"cell": {"a": 4.145, "c": 9.968}, "sites": [["Y", "2a", 0, 0, 0], ["Ni", "2c", 0, 0.5, 0.25], ["Pd", "2d", 0, 0.5, 0.75], ["Ge", "4e", 0, 0, 0.3765]], "relaxed_in": "r²SCAN", "starting_structure": "a calculated one from the Alexandria database"}, "ground_state": {"method": "r²SCAN", "program": "our DFT code", "energy_above_hull_meV_per_atom": 35, "magnetic_order": "none"}, "notes_on_the_results": {"notes": ["By Löwdin's projections, Ge's p orbital along the axis of Vzz holds 0.92 electrons, and the two across it 1.11 each on average. These counts move charge from anions to cations, so they compare only between sites with like neighbours, and to about 0.03 electron. In our tests an imbalance of under 0.2 electron followed the gradient poorly.", "At Y, Ni and Pd, a coarser mesh of k-points may change the gradient by up to a quarter, or by 0.04 × 10²¹ V/m² where it is small."]}, "run_times": {"this_property": ["Our DFT code, r²SCAN single point with electric field gradients, 2 runs (5 atoms): 29 s (2,025 k-points) and 53 s (4,800 k-points) on 4 vCPUs (AMD EPYC).", "Our DFT code, r²SCAN single point (5 atoms, 1,125 k-points): 22 s on 4 vCPUs (AMD EPYC).", "Together these used 6.9 vCPU-minutes."]}}